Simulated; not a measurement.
{"case": "Al in place of Si at the interface of C54-TiSi₂(311) on Si(111)", "method": "The results below are calculated by density functional theory, and not measured. Each follows the name of its functional. The learned potential PET-MAD relaxed 313 starting structures. From its lowest and displacements of the best, r²SCAN in our DFT code (PAW, 500 eV, Gaussian smearing of 0.1 eV) relaxed 26 to 0.02 eV/Å on a shifted 3×2 k-mesh, and gave the listed sites' values on 6×4. The slab has a dipole correction. Its two ends are held, at the distance that PET-MAD's relaxation or else the clean cell gave, unless r²SCAN's stress across it was over 0.3 GPa and so reset that. HSE06, also in our DFT code, ran on the whole cell at r²SCAN's structures. Its value is its difference from r²SCAN on 4×3, added to r²SCAN's. Taking that on 3×2 instead moves the energies and shifts that are given by up to 0.03 eV. For 4 of HSE06's sites our DFT code warned that a state with a gap or unpaired electrons might lie lower, which wasn't pursued. Band edges are the bulk crystal's in the same functional, placed in the cell by the potential at its atoms. For the lower density, only each region's lowest site, and any undistorted rival of a distorted one, were relaxed again by r²SCAN in a wider cell, with spin where they had it and values on 2×3. The meshes leave a change of under about 0.03 eV between the densities unresolved. A site has spin only where a moment is given. Nothing has spin–orbit coupling.", "check_against_measurements": "This method failed its check against measurements: r²SCAN missed 14 segregation and partition energies at silicides and germanides by 0.46 eV (root mean square), against 0.28 eV for guessing zero, though nearly all of those rest on one study each and about half weren't at equilibrium. Its shifts at the lowest site missed 22 measured changes in the effective barrier, mostly at unknown densities of dopant, by 0.26 eV, against 0.29 eV for guessing no change, and had the right sign for only 11 of the 15 that were 0.1 eV or more. No measurement tested the segregation energy from the semiconductor's interior, which site is lowest, the barriers themselves, or any value in HSE06 or at the lower density.", "numerical_checks": "In 24 cases at contacts, r²SCAN single points in VASP came within 0.08 eV of our DFT code's for one segregation energy each and any shift, and a finer k-mesh moved those by up to 0.04 eV. A longer search found no lower site for that energy but for a form of Se in Si that only a dense sheet can take. A slab thinner by a fifth moved four dopants' energies at one contact by up to 0.07 eV from the semiconductor's interior and 0.13 eV from the metal's.", "limits": "This is one ordered interface at 0 K, with one dopant atom in each cell. It has no steps, dislocations, vacancies, clusters or second phases, which can dominate a real sample, and nothing tests whether so much of the dopant would dissolve.", "interface": "Calculated figures here are r²SCAN's, unless another method is named. C54-TiSi₂ (space group Fddd, with a = 8.23, b = 4.78 and c = 8.52 Å before straining) is laid with its (311) face on Si(111), and its [−1 2 1] direction along the semiconductor's [1 0 −1]. The semiconductor has r²SCAN's own lattice, and the contact is strained to fit it, by +1.2% along that direction and +4.1% across it, with a shear strain of 0.7%. That leaves it under a mean tension of 6.1 GPa, which a relaxed film lacks. That stress lowers a dopant's energy inside the contact by about 0.19 eV for each 5 Å³ that it adds, and does the opposite for one that shrinks the crystal. This orientation was picked because it fits a small cell, and needn't be the one in which a real film grows. The Si ends in a plane of 6 Si. The next plane has 8 Si and 4 Ti, and the one over it 8 Si and 4 Ti. The bonds from the semiconductor to the contact, up to 1.2 times the sum of the covalent radii, are 10 Si–Ti of 2.58 to 3.19 Å and 5 Si–Si of 2.35 to 2.54 Å. The slab has 29 Å of the semiconductor under 14 Å of the contact. The contact's far face is held on the strained crystal's sites, and is bare. Hydrogen closes every bond of the semiconductor's far face. The learned potential PET-MAD searched over where each crystal ends and how the two lie, with single atoms of Ti and Si added or removed, and r²SCAN relaxed 10 of its lowest structures. The lowest of those was taken. Short anneals with that potential then found no lower arrangement of the same atoms. The search may have missed a lower structure, and kept only abrupt ones, so any mixing or further reaction of the two crystals is left out. The structure wasn't compared with a measured one.", "definitions": "The segregation energy is that of the cell with Al on the lowest site found at the interface, less that with it on the lowest found in one side's interior, both in place of Si. It is negative where the dopant prefers the interface, which reaches from about 4.6 Å under the boundary to 4.5 Å over it. The boundary is the height at which Si, below, meets C54-TiSi₂. The energies in sites count from that lowest site at the interface. Every cell is neutral and has one dopant, so in an interior too the dopants form a sheet. Its carriers can pass to the other side, 1 to 2 nm away, so that reference isn't a bulk crystal's at a set Fermi level. The shift is the doped cell's barrier for electrons less the clean cell's, from the electrostatic potential at the deep atoms of each side, so that it includes any band bending in the first 1 to 2 nm. The barrier for holes changes by as much the other way. A barrier lies between the Fermi level and a band edge of bulk Si, and is negative where the Fermi level is in that band. Al was also tried in place of Ti or as an interstitial, with DFT only where the potential put that near the lowest. Sites that replace different atoms are compared at the chemical potentials that the crystals Si and TiSi₂ set.", "warnings": ["In r²SCAN the fit leaves C54-TiSi₂ under a mean tension of 6.1 GPa, which can move a misfitting dopant's energy there by tenths of an eV from a relaxed film's.", "Some of these results are doubtful; see the notes after them."], "dopant_density_in_1e14_per_cm2": 1.3, "segregation_energy_eV": {"from the interior of Si": {"r2SCAN": -1.41, "HSE06": -1.55}, "from the interior of C54-TiSi₂": {"r2SCAN": -0.53, "HSE06": -0.55}}, "electron_barrier_shift_eV": {"r2SCAN": 0.11, "HSE06": 0.14}, "lowest_site_at_the_interface": {"relaxed_in": "r2SCAN", "place": "the first atomic layer of Si", "sort": "in place of Si", "height_over_the_boundary_A": -0.7, "neighbours": "6 Si at 2.46 to 2.82 Å and 2 Ti at 3.00 to 3.05 Å", "replaces_atom": 110}, "partition_energy_eV": {"inside C54-TiSi₂ less inside Si": {"r2SCAN": -0.88, "HSE06": -1.0}}, "barriers_eV": {"r2SCAN": {"clean": {"for electrons": 0.29, "for holes": 0.49}, "doped": {"for electrons": 0.4, "for holes": 0.38}}, "HSE06": {"clean": {"for electrons": 0.42, "for holes": 0.73}, "doped": {"for electrons": 0.56, "for holes": 0.59}}}, "at_a_lower_density_in_r2SCAN": {"dopant_density_in_1e14_per_cm2": 0.43, "segregation_energy_eV": {"from the interior of Si": -1.31, "from the interior of C54-TiSi₂": -0.56}, "electron_barrier_shift_eV": 0.04, "neighbours_at_the_interface": "6 Si at 2.46 to 2.83 Å and 2 Ti at 3.00 to 3.06 Å"}, "sites": [{"relaxed_in": "r2SCAN", "place": "the interior of Si", "sort": "in place of Si", "height_over_the_boundary_A": -14.5, "neighbours": "4 Si at 2.41 to 2.44 Å", "replaces_atom": 61, "counts_as_the_interface": false, "energy_eV": {"r2SCAN": 1.41, "HSE06": 1.55}, "raises_the_upper_ends_levels_against_the_lowers_by_eV": {"r2SCAN": -0.56}}, {"relaxed_in": "r2SCAN", "place": "the sixth atomic layer of Si", "sort": "in place of Si", "height_over_the_boundary_A": -8.2, "neighbours": "4 Si at 2.41 to 2.43 Å", "replaces_atom": 65, "counts_as_the_interface": false, "energy_eV": {"r2SCAN": 1.27}, "raises_the_upper_ends_levels_against_the_lowers_by_eV": {"r2SCAN": -0.5}}, {"relaxed_in": "r2SCAN", "place": "the third atomic layer of Si", "sort": "in place of Si", "height_over_the_boundary_A": -4.2, "neighbours": "4 Si at 2.40 to 2.48 Å", "replaces_atom": 120, "counts_as_the_interface": true, "energy_eV": {"r2SCAN": 0.76, "HSE06": 0.77}, "electron_barrier_shift_eV": {"r2SCAN": 0.43, "HSE06": 0.58}}, {"relaxed_in": "r2SCAN", "place": "the second atomic layer of Si", "sort": "in place of Si", "height_over_the_boundary_A": -1.9, "neighbours": "4 Si at 2.43 to 2.57 Å and 1 Ti at 2.70 Å", "replaces_atom": 121, "counts_as_the_interface": true, "energy_eV": {"r2SCAN": 0.17}, "electron_barrier_shift_eV": {"r2SCAN": 0.18}}, {"relaxed_in": "r2SCAN", "place": "the first atomic layer of Si", "sort": "in place of Si", "height_over_the_boundary_A": -0.7, "neighbours": "6 Si at 2.46 to 2.82 Å and 2 Ti at 3.00 to 3.05 Å", "replaces_atom": 110, "counts_as_the_interface": true, "energy_eV": {"r2SCAN": 0.0, "HSE06": 0.0}, "electron_barrier_shift_eV": {"r2SCAN": 0.11, "HSE06": 0.14}}, {"relaxed_in": "r2SCAN", "place": "the first atomic layer of C54-TiSi₂", "sort": "in place of Si", "height_over_the_boundary_A": 1.0, "neighbours": "4 Si at 2.56 to 2.80 Å and 3 Ti at 2.68 to 2.80 Å", "replaces_atom": 132, "counts_as_the_interface": true, "energy_eV": {"r2SCAN": 0.33}, "electron_barrier_shift_eV": {"r2SCAN": -0.01}}, {"relaxed_in": "r2SCAN", "place": "the first atomic layer of C54-TiSi₂", "sort": "in place of Si", "height_over_the_boundary_A": 1.2, "neighbours": "6 Si at 2.48 to 2.93 Å and 4 Ti at 2.67 to 2.94 Å", "replaces_atom": 147, "counts_as_the_interface": true, "energy_eV": {"r2SCAN": 0.25}, "electron_barrier_shift_eV": {"r2SCAN": 0.03}}, {"relaxed_in": "r2SCAN", "place": "the interior of C54-TiSi₂", "sort": "in place of Si", "height_over_the_boundary_A": 9.9, "neighbours": "5 Si at 2.58 to 2.78 Å and 5 Ti at 2.68 to 2.83 Å", "replaces_atom": 197, "counts_as_the_interface": false, "energy_eV": {"r2SCAN": 0.56}}, {"relaxed_in": "r2SCAN", "place": "the interior of C54-TiSi₂", "sort": "in place of Si", "height_over_the_boundary_A": 10.4, "neighbours": "5 Si at 2.62 to 2.78 Å and 5 Ti at 2.67 to 2.84 Å", "replaces_atom": 196, "counts_as_the_interface": false, "energy_eV": {"r2SCAN": 0.53, "HSE06": 0.55}}], "change_in_an_electrons_potential_energy": {"about": "In r²SCAN, with the dopant on that lowest site: the median over the other atoms in slices of 4 Å, against the deep atoms of Si.", "height_over_the_boundary_A": [-30, -27, -23, -18, -14, -10, -6, -2, 2, 6, 9, 14], "eV": [0.0, 0.0, 0.0, 0.0, 0.0, 0.0, 0.0, 0.03, -0.09, -0.11, -0.11, -0.11]}, "structures": {"about": "Cartesian positions in Å, both relaxed in r²SCAN. The doped one has the lowest site at the interface, and began from PET-MAD's relaxed structure. Atoms count from 1.", "cell": [[-7.6993, 0.0, 0.0], [1.9248, -10.0016, 0.0], [0.0, 0.0, 59.6042]], "boundary_z": 38.16, "held_atoms": [1, 2, 8, 9, 15, 16, 22, 23, 29, 30, 36, 37, 43, 44, 45, 46, 47, 48, 181, 182, 183, 184, 185, 186, 205, 206, 207, 208, 209, 210], "clean": ["Si -0.005 -6.665 7.995", "Si -5.780 -5.554 8.754", "Si -5.777 -5.553 11.109", "Si -3.852 -4.442 11.896", "Si -3.850 -4.442 14.253", "Si -1.925 -3.331 15.039", "Si -1.923 -3.331 17.396", "Si -1.930 -3.331 7.995", "Si -0.005 -2.219 8.755", "Si -0.002 -2.219 11.110", "Si -5.777 -1.108 11.897", "Si -5.774 -1.108 14.254", "Si -1.925 -9.999 15.041", "Si -1.922 -9.998 17.399", "Si -3.855 -6.665 7.995", "Si -1.930 -5.553 8.755", "Si -1.927 -5.553 11.110", "Si -0.002 -4.443 11.897", "Si 0.000 -4.442 14.254", "Si -5.774 -3.331 15.040", "Si -5.772 -3.331 17.397", "Si -5.780 -3.331 7.995", "Si -3.855 -2.220 8.755", "Si -3.852 -2.219 11.110", "Si -1.927 -1.108 11.897", "Si -1.925 -1.108 14.254", "Si 1.925 -9.999 15.040", "Si 1.927 -9.998 17.398", "Si 1.920 -9.999 7.996", "Si -3.855 -8.887 8.755", "Si -3.852 -8.887 11.110", "Si -1.927 -7.776 11.897", "Si -1.925 -7.776 14.254", "Si 0.000 -6.665 15.041", "Si 0.003 -6.665 17.399", "Si -1.930 -9.999 7.996", "Si -0.005 -8.887 8.755", "Si -0.002 -8.887 11.110", "Si -5.777 -7.776 11.897", "Si -5.775 -7.776 14.254", "Si -3.849 -6.665 15.040", "Si -3.847 -6.664 17.398", "H -0.006 -6.665 6.500", "H -1.930 -3.330 6.500", "H -3.855 -6.665 6.500", "H -5.780 -3.330 6.500", "H 1.920 -9.999 6.501", "H -1.930 -9.998 6.501", "Si 0.002 -2.221 18.182", "Si 0.005 -2.221 20.539", "Si -5.770 -1.110 21.323", "Si -5.767 -1.110 23.679", "Si -1.918 -10.000 24.461", "Si -3.841 0.002 26.814", "Si 0.009 -8.898 27.601", "Si 0.013 -8.905 29.954", "Si -5.770 -7.782 30.723", "Si 0.003 -8.887 18.186", "Si 0.005 -8.887 20.544", "Si -5.769 -7.776 21.330", "Si -5.766 -7.776 23.689", "Si -3.843 -6.662 24.479", "Si -3.843 -6.660 26.840", "Si -1.912 -5.556 27.627", "Si -1.909 -5.555 29.989", "Si 0.002 -4.428 30.797", "Si -3.847 -2.221 18.183", "Si -3.844 -2.221 20.540", "Si -1.919 -1.110 21.326", "Si -1.917 -1.111 23.683", "Si 0.009 0.000 24.467", "Si -7.688 -0.001 26.822", "Si -3.839 -8.890 27.604", "Si -3.837 -8.890 29.958", "Si -1.905 -7.797 30.741", "Si -3.847 -8.887 18.184", "Si -3.845 -8.887 20.542", "Si -1.921 -7.775 21.329", "Si -1.920 -7.774 23.686", "Si 0.007 -6.666 24.473", "Si 0.008 -6.667 26.831", "Si -5.773 -5.549 27.622", "Si -5.778 -5.544 29.981", "Si -3.842 -4.434 30.739", "Si -5.771 -5.554 18.186", "Si -5.769 -5.553 20.544", "Si -3.844 -4.442 21.332", "Si -3.841 -4.440 23.691", "Si -1.914 -3.332 24.478", "Si -1.910 -3.331 26.839", "Si 0.013 -2.216 27.630", "Si 0.019 -2.213 29.995", "Si -5.746 -1.100 30.770", "Si -1.922 -5.553 18.185", "Si -1.920 -5.552 20.543", "Si 0.005 -4.442 21.329", "Si 0.008 -4.442 23.688", "Si -5.767 -3.329 24.475", "Si -5.765 -3.327 26.835", "Si -3.836 -2.214 27.612", "Si -3.829 -2.212 29.968", "Si -1.910 -1.112 30.788", "Si -5.774 -7.790 33.065", "Si -3.840 -6.678 33.782", "Si -3.822 -6.613 36.098", "Si -1.895 -5.645 37.032", "Si -0.009 -4.413 33.170", "Si -5.750 -3.319 33.932", "Si -5.720 -3.273 36.301", "Si -3.899 -2.225 37.466", "Si -1.898 -7.793 33.095", "Si 0.013 -6.664 33.854", "Si 0.045 -6.677 36.198", "Si -5.753 -5.545 36.970", "Si -3.858 -4.438 33.085", "Si -1.975 -3.354 33.979", "Si -1.959 -3.311 36.371", "Si 0.027 -2.187 37.013", "Si -5.744 -1.105 33.135", "Si -3.814 -0.003 33.952", "Si -3.743 -0.004 36.336", "Si 0.174 -8.879 37.071", "Si -1.901 -1.131 33.165", "Si -5.744 -9.991 33.901", "Si -5.620 -9.974 36.257", "Si -3.748 -8.755 37.034", "Ti -0.585 -0.309 39.518", "Ti -2.727 -4.400 39.128", "Si -2.671 -1.862 39.653", "Si -5.151 -3.692 39.618", "Si -0.505 -2.902 39.192", "Si -5.870 -1.144 39.292", "Ti -2.636 -8.344 41.699", "Ti -6.647 -2.582 41.297", "Si -4.844 -9.995 41.819", "Si -1.324 -1.669 41.788", "Si -4.409 -0.908 41.263", "Si -0.223 -9.242 41.332", "Ti 1.183 -6.410 44.045", "Ti -2.875 -0.623 43.548", "Si -1.046 -8.055 44.082", "Si -3.338 -9.756 44.017", "Si 1.277 -8.969 43.523", "Si -4.125 -7.315 43.566", "Ti 0.369 -5.284 39.558", "Ti -1.804 -9.588 38.938", "Si -1.866 -6.865 39.484", "Si -4.200 -8.688 39.406", "Si 0.282 -7.881 39.244", "Si -4.886 -6.035 39.141", "Ti -3.541 -3.333 41.757", "Ti -5.676 -7.571 41.178", "Si -5.774 -5.000 41.865", "Si -0.390 -6.683 41.729", "Si -3.433 -5.894 41.279", "Si -1.154 -4.240 41.383", "Ti 0.225 -1.395 44.049", "Ti -1.895 -5.629 43.549", "Si -2.006 -3.050 44.100", "Si -4.299 -4.763 44.017", "Si 0.313 -3.971 43.532", "Si -5.082 -2.299 43.587", "Ti -2.744 -4.474 46.310", "Ti -4.871 -8.693 45.804", "Si -4.969 -6.126 46.361", "Si 0.439 -7.808 46.278", "Si -2.665 -7.044 45.759", "Si -0.352 -5.357 45.844", "Ti -6.671 -2.546 48.572", "Ti -1.094 -6.762 48.063", "Si -1.200 -4.192 48.609", "Si -3.480 -5.863 48.547", "Si -6.568 -5.115 48.041", "Si -4.277 -3.416 48.095", "Ti -2.899 -0.589 50.856", "Ti -5.016 -4.821 50.359", "Si -5.063 -2.253 50.893", "Si 0.284 -3.974 50.809", "Si -2.791 -3.169 50.309", "Si -0.483 -1.494 50.405", "Ti -4.902 -8.685 53.062", "Ti -1.255 -2.908 52.556", "Si -1.350 -0.335 53.104", "Si -3.643 -2.025 53.033", "Si -6.732 -1.256 52.513", "Si -2.514 -9.568 52.584", "Ti -1.781 -9.472 46.307", "Ti -5.828 -3.692 45.814", "Si -5.926 -1.121 46.362", "Si -0.515 -2.813 46.288", "Si -3.613 -2.041 45.768", "Si -1.316 -0.356 45.839", "Ti -5.710 -7.545 48.574", "Ti -2.056 -1.761 48.064", "Si -0.240 -9.191 48.608", "Si -4.445 -0.860 48.547", "Si -7.531 -0.113 48.039", "Si -3.319 -8.417 48.092", "Ti -1.937 -5.592 50.855", "Ti -4.053 -9.821 50.362", "Si -4.098 -7.254 50.894", "Si 1.243 -8.979 50.807", "Si -1.828 -8.170 50.308", "Si 0.481 -6.492 50.409", "Ti -5.864 -3.684 53.062", "Ti -0.293 -7.909 52.556", "Si -0.388 -5.336 53.104", "Si -2.681 -7.026 53.033", "Si -5.769 -6.257 52.513", "Si -3.476 -4.567 52.584"], "doped": ["Si -0.005 -6.665 7.982", "Si -5.780 -5.554 8.741", "Si -5.785 -5.557 11.096", "Si -3.861 -4.446 11.883", "Si -3.865 -4.449 14.240", "Si -1.941 -3.339 15.026", "Si -1.945 -3.341 17.383", "Si -1.930 -3.331 7.982", "Si -0.005 -2.219 8.742", "Si -0.010 -2.223 11.097", "Si -5.786 -1.112 11.884", "Si -5.790 -1.115 14.241", "Si -1.941 -10.006 15.027", "Si -1.945 -10.009 17.385", "Si -3.855 -6.665 7.982", "Si -1.930 -5.553 8.741", "Si -1.935 -5.557 11.096", "Si -0.011 -4.446 11.883", "Si -0.015 -4.449 14.240", "Si -5.790 -3.339 15.026", "Si -5.795 -3.342 17.384", "Si -5.780 -3.331 7.982", "Si -3.855 -2.220 8.742", "Si -3.860 -2.223 11.097", "Si -1.936 -1.112 11.884", "Si -1.940 -1.115 14.241", "Si 1.909 -10.006 15.027", "Si 1.904 -10.009 17.385", "Si 1.920 -9.999 7.983", "Si -3.855 -8.887 8.742", "Si -3.860 -8.890 11.097", "Si -1.936 -7.780 11.884", "Si -1.940 -7.782 14.241", "Si -0.016 -6.672 15.028", "Si -0.020 -6.675 17.386", "Si -1.930 -9.999 7.983", "Si -0.005 -8.887 8.742", "Si -0.010 -8.890 11.097", "Si -5.786 -7.780 11.884", "Si -5.790 -7.783 14.241", "Si -3.866 -6.672 15.027", "Si -3.870 -6.675 17.385", "H -0.006 -6.665 6.487", "H -1.930 -3.330 6.487", "H -3.855 -6.665 6.487", "H -5.780 -3.330 6.487", "H 1.920 -9.999 6.488", "H -1.930 -9.998 6.488", "Si -0.021 -2.231 18.169", "Si -0.025 -2.235 20.526", "Si -5.801 -1.124 21.311", "Si -5.805 -1.127 23.667", "Si -1.956 -10.018 24.448", "Si -3.885 -0.019 26.801", "Si -0.036 -8.921 27.592", "Si -0.039 -8.932 29.948", "Si -5.821 -7.808 30.708", "Si -0.021 -8.898 18.172", "Si -0.026 -8.901 20.529", "Si -5.800 -7.791 21.315", "Si -5.805 -7.794 23.673", "Si -3.882 -6.681 24.462", "Si -3.889 -6.682 26.820", "Si -1.960 -5.578 27.605", "Si -1.966 -5.581 29.962", "Si -0.058 -4.458 30.768", "Si -3.870 -2.231 18.169", "Si -3.875 -2.234 20.527", "Si -1.950 -1.124 21.312", "Si -1.954 -1.128 23.669", "Si -0.030 -0.018 24.454", "Si -7.733 -0.022 26.810", "Si -3.884 -8.911 27.590", "Si -3.886 -8.914 29.943", "Si -1.957 -7.818 30.727", "Si -3.871 -8.898 18.171", "Si -3.875 -8.901 20.528", "Si -1.952 -7.789 21.314", "Si -1.957 -7.791 23.672", "Si -0.031 -6.685 24.460", "Si -0.036 -6.690 26.818", "Si -5.818 -5.571 27.607", "Si -5.830 -5.570 29.965", "Si -3.894 -4.459 30.723", "Si -5.795 -5.564 18.172", "Si -5.799 -5.567 20.531", "Si -3.875 -4.455 21.318", "Si -3.879 -4.457 23.678", "Si -1.952 -3.348 24.465", "Si -1.954 -3.351 26.825", "Si -0.033 -2.236 27.621", "Si -0.033 -2.236 29.987", "Si -5.795 -1.122 30.762", "Si -1.946 -5.564 18.172", "Si -1.950 -5.566 20.530", "Si -0.025 -4.457 21.317", "Si -0.029 -4.460 23.676", "Si -5.805 -3.347 24.464", "Si -5.809 -3.347 26.825", "Si -3.880 -2.235 27.602", "Si -3.879 -2.234 29.959", "Si -1.962 -1.140 30.790", "Si -5.830 -7.819 33.050", "Si -3.901 -6.702 33.770", "Si -3.898 -6.616 36.088", "Si -1.938 -5.707 37.009", "Si -0.083 -4.447 33.133", "Si -5.831 -3.358 33.886", "Si -5.822 -3.319 36.232", "Al -4.013 -2.233 37.490", "Si -1.956 -7.818 33.082", "Si -0.041 -6.692 33.837", "Si 0.011 -6.717 36.184", "Si -5.828 -5.550 36.959", "Si -3.920 -4.464 33.068", "Si -2.036 -3.397 33.986", "Si -2.024 -3.381 36.380", "Si -0.049 -2.243 36.954", "Si -5.796 -1.130 33.128", "Si -3.868 -0.019 33.952", "Si -3.791 0.038 36.337", "Si 0.152 -8.894 37.069", "Si -1.960 -1.166 33.174", "Si -5.798 -10.019 33.891", "Si -5.661 -10.013 36.249", "Si -3.804 -8.752 37.018", "Ti -0.583 -0.293 39.509", "Ti -2.706 -4.387 39.110", "Si -2.659 -1.856 39.667", "Si -5.124 -3.644 39.596", "Si -0.476 -2.879 39.173", "Si -5.856 -1.128 39.311", "Ti -2.629 -8.332 41.689", "Ti -6.635 -2.575 41.302", "Si -4.837 -9.983 41.819", "Si -1.322 -1.662 41.783", "Si -4.397 -0.902 41.274", "Si -0.222 -9.231 41.324", "Ti 1.189 -6.401 44.043", "Ti -2.867 -0.613 43.554", "Si -1.040 -8.046 44.079", "Si -3.332 -9.748 44.016", "Si 1.283 -8.958 43.520", "Si -4.117 -7.308 43.561", "Ti 0.385 -5.260 39.565", "Ti -1.808 -9.569 38.938", "Si -1.860 -6.833 39.448", "Si -4.202 -8.663 39.394", "Si 0.282 -7.867 39.236", "Si -4.888 -6.004 39.131", "Ti -3.533 -3.327 41.772", "Ti -5.673 -7.558 41.169", "Si -5.757 -4.988 41.862", "Si -0.381 -6.669 41.732", "Si -3.423 -5.883 41.263", "Si -1.150 -4.223 41.376", "Ti 0.230 -1.383 44.050", "Ti -1.892 -5.619 43.547", "Si -2.000 -3.043 44.098", "Si -4.292 -4.752 44.019", "Si 0.319 -3.960 43.531", "Si -5.076 -2.287 43.588", "Ti -2.738 -4.469 46.312", "Ti -4.866 -8.685 45.802", "Si -4.965 -6.119 46.361", "Si 0.444 -7.802 46.276", "Si -2.660 -7.037 45.757", "Si -0.347 -5.351 45.842", "Ti -6.668 -2.541 48.573", "Ti -1.091 -6.759 48.062", "Si -1.197 -4.189 48.609", "Si -3.477 -5.859 48.547", "Si -6.564 -5.110 48.042", "Si -4.274 -3.412 48.096", "Ti -2.897 -0.587 50.856", "Ti -5.015 -4.820 50.359", "Si -5.061 -2.251 50.894", "Si 0.286 -3.973 50.810", "Si -2.789 -3.167 50.310", "Si -0.483 -1.492 50.404", "Ti -4.902 -8.685 53.062", "Ti -1.255 -2.908 52.556", "Si -1.350 -0.335 53.104", "Si -3.643 -2.025 53.033", "Si -6.732 -1.256 52.513", "Si -2.514 -9.568 52.584", "Ti -1.775 -9.465 46.305", "Ti -5.824 -3.685 45.815", "Si -5.922 -1.114 46.361", "Si -0.510 -2.807 46.290", "Si -3.605 -2.036 45.771", "Si -1.311 -0.349 45.840", "Ti -5.707 -7.541 48.574", "Ti -2.051 -1.757 48.064", "Si -0.236 -9.187 48.608", "Si -4.441 -0.856 48.547", "Si -7.526 -0.107 48.039", "Si -3.317 -8.413 48.091", "Ti -1.936 -5.591 50.856", "Ti -4.051 -9.819 50.363", "Si -4.097 -7.252 50.894", "Si 1.245 -8.976 50.808", "Si -1.825 -8.166 50.308", "Si 0.481 -6.490 50.408", "Ti -5.864 -3.684 53.062", "Ti -0.293 -7.909 52.556", "Si -0.388 -5.336 53.104", "Si -2.681 -7.026 53.033", "Si -5.769 -6.257 52.513", "Si -3.476 -4.567 52.584"]}, "notes_on_the_results": {"warnings": ["In r²SCAN a site about halfway to the interior of Si differs from the like site there by −0.14 eV, so that reference depends on its depth or its neighbours."]}, "run_times": ["r²SCAN relaxation in our DFT code, 27 runs (210 atoms): 220 to 483 s each on 16 vCPUs (AMD EPYC).", "search of the dopant's sites with the learned potential PET-MAD (210 atoms): 701 s on 16 vCPUs (Intel Xeon).", "r²SCAN single point in our DFT code, 25 runs (2 to 210 atoms): 3 to 601 s each on 16 vCPUs (AMD EPYC).", "HSE06 single point in our DFT code, 5 runs (210 atoms): 458 to 716 s each on 60 vCPUs (Intel Xeon).", "HSE06 single point in our DFT code, 5 runs (210 atoms): 208 to 322 s each on 32 vCPUs (AMD EPYC).", "r²SCAN relaxation in our DFT code, 4 runs (630 atoms): 706 to 1,731 s each on 60 vCPUs (AMD EPYC, Intel Xeon).", "run in our DFT code that needed a larger machine, 2 runs (630 atoms): 882 to 942 s each on 60 vCPUs (AMD EPYC, Intel Xeon).", "r²SCAN single point in our DFT code, 4 runs (630 atoms): 330 to 839 s each on 60 vCPUs (AMD EPYC, Intel Xeon).", "r²SCAN band edges of a bulk crystal in our DFT code, 2 runs (2 atoms): 5 s each on 16 vCPUs (AMD EPYC).", "HSE06 band edges of a bulk crystal in our DFT code (2 atoms): 7 s on 16 vCPUs (AMD EPYC)."]}